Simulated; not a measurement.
{"formula": "FeTaTe3", "space_group": "P2_1/m", "property": "effective masses", "method": {"name": "r²SCAN+rVV10 without spin–orbit coupling or phonons, as the bare bands' conductivity masses, averaged over each edge's carriers at 300 K", "program": "The DFT code and BoltzTraP2 26.3.1", "known_error": "Our tests don't cover masses that fail their checks, or that are from a gap under 0.1 eV."}, "notes": ["The remaining notes are on the crystal's structure and ground state.", "r²SCAN's large moments can open a gap in a chalcogenide or pnictide of Fe, Co or Ni that is really a metal, as FeSe is, though a real gap may also be over twice as wide.", "r²SCAN+rVV10 can choose the wrong magnetic order, or give one to a crystal that really has none."], "caution": "Some of these results are doubtful; see the notes after them.", "structure": {"cell": {"a": 7.623, "b": 3.691, "c": 10.413, "beta": 114.04}, "sites": [["Fe", "2e", 0.0339, 0.25, 0.402], ["Ta", "2e", 0.9609, 0.25, 0.8009], ["Te", "2e", 0.2287, 0.25, 0.6782], ["Te", "2e", 0.3237, 0.25, 0.3385], ["Te", "2e", 0.7864, 0.25, 0.0006]], "relaxed_in": "r²SCAN+rVV10", "starting_structure": "a calculated one from the Materials Project"}, "values": {"electron_mass_mₑ": null, "hole_mass_mₑ": null}, "ground_state": {"method": "r²SCAN+rVV10", "program": "dft", "energy_above_hull_meV_per_atom": 0, "magnetic_order": "antiferromagnetic"}, "notes_on_the_results": {"notes": ["Carrier masses, by BoltzTraP2 on the DFT code's bands in r²SCAN+rVV10 without spin–orbit coupling, whose gap is 0.07 eV. They are averaged over the carriers in all of a band edge's valleys at 300 K, with one relaxation time. Below, k is in the reciprocal axes of the conventional cell. The figures in these notes are only a guide, and aren't given as values.", "Electrons, whose edge lies at a point near k = (0.48, 0.05, 0): 0.22 mₑ along b, 1.38 at 8° from the normal to the ab plane and 3.03 at 8° from a, with a harmonic mean of 0.53. Within the layers the mass runs from 0.22 mₑ along b to 1.44 along c, with a harmonic mean of 0.38. Their density-of-states mass, with all bands and valleys, is 1.32 mₑ. At the edge's own wavevector, the next band of its spin lies 0.77 eV higher. Among the states within 0.1 eV of the edge, that vertical distance falls to about 0.49 eV.", "Holes, whose edge lies at the zone-boundary point k = (0.5, 0, 0): 0.23 mₑ along b, 0.87 at 5° from c and 8.24 at 5° from the normal to the bc plane, with a harmonic mean of 0.53. Within the layers the mass runs from 0.23 mₑ along b to 0.88 along c, with a harmonic mean of 0.36. Their density-of-states mass, with all bands and valleys, is 1.37 mₑ. At the edge's own wavevector, the next band of its spin lies 0.43 eV lower. Among the states within 0.1 eV of the edge, that vertical distance falls to about 0.03 eV.", "With a gap under 0.1 eV the masses are unsure, since a slight error in the levels could close it, or change a light mass greatly."]}, "run_times": {"this_property": ["r²SCAN+rVV10 single point with band energies, 7 runs (10 atoms, 144 k-points, spin-polarised): from 26 s (bands at 1 k-point) to 3.7 min (bands at 320 k-points) on 16 vCPUs, summing to 14 min.", "BoltzTraP2, band interpolation and Boltzmann transport (10 atoms, 10 bands, 704 irreducible k-points): 32 s on 4 vCPUs (AMD EPYC).", "Together these used 3.7 vCPU-hours."]}}